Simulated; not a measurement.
{"formula": "PrNiSb2", "space_group": "P4/nmm", "property": "Bader charges", "method": {"name": "r²SCAN, with Bader's analysis of the density", "program": "our DFT code", "known_error": "In our tests on ten compounds of lanthanides with 4f in the core, our DFT code's charge on the lanthanide was 0.03 to 0.08 e higher than VASP's, and no other element's differed by more."}, "notes": ["A Bader charge is not an oxidation state: in a salt it's usually smaller, and in an alloy it also counts how the atoms share the space.", "Our own script averages the atoms' charges, and gives any maximum of the density on a bond between two like atoms of a non-metal or metalloid to those atoms.", "Electrons between the atoms, as in an electride, count as an atom's unless the density has a maximum there.", "The values leave out spin–orbit coupling.", "The remaining notes are on the crystal's structure and ground state.", "Pr is calculated as trivalent, with its 4f electrons held in the core, so their moment and levels are left out. Its PAW file is pslibrary's, regenerated with an added f projector that was set by agreement with VASP.", "The ground state's values with spin–orbit coupling are our DFT code's without it, plus the changes that VASP finds in r²SCAN, since our DFT code can't add it with our PAW files that hold 4f electrons in the core."], "values": {"mean_charges_e": {"Pr": 1.53, "Ni": -0.33, "Sb": -0.6}, "mean_basin_volumes_Å3": {"Pr": 21.3, "Ni": 14.6, "Sb": 30.0}}, "structure": {"origin_choice": 2, "cell": {"a": 4.397, "c": 9.921}, "sites": [["Pr", "2c", 0.25, 0.25, 0.2428], ["Ni", "2a", 0.75, 0.25, 0], ["Sb", "2b", 0.75, 0.25, 0.5], ["Sb", "2c", 0.25, 0.25, 0.8734]], "relaxed_in": "r²SCAN", "starting_structure": "a calculated one from the Materials Project"}, "ground_state": {"method": "r²SCAN", "program": "our DFT code", "energy_above_hull_meV_per_atom": 44, "magnetic_order_without_4f_moments": "none"}, "run_times": {"this_property": ["Our DFT code, r²SCAN single point with Bader charges (8 atoms, 486 k-points): 31 s on 4 vCPUs (AMD EPYC)."]}}